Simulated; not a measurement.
{"formula": "BaRh2Zn3", "space_group": "P6/mmm", "property": "Bader charges", "method": {"name": "r²SCAN, with Bader's analysis of the density", "program": "our DFT code", "known_error": "In our tests on over 100 crystals, our DFT code's and VASP's mean charges of an element differed by 0.01 e in the median, and by about 0.3 e at most, in perchlorates, where our DFT code's match a calculation with all the electrons."}, "notes": ["A Bader charge is not an oxidation state: in a salt it's usually smaller, and in an alloy it also counts how the atoms share the space.", "Our own script averages the atoms' charges, and gives any maximum of the density on a bond between two like atoms of a non-metal or metalloid to those atoms.", "Electrons between the atoms, as in an electride, count as an atom's unless the density has a maximum there."], "caution": "The crystal's structure or ground state is in some doubt; see the notes after the results.", "values": {"mean_charges_e": {"Ba": 1.23, "Rh": -0.75, "Zn": 0.09}, "mean_basin_volumes_Å3": {"Ba": 25.1, "Rh": 20.5, "Zn": 15.7}}, "structure": {"cell": {"a": 5.842, "c": 3.83}, "sites": [["Ba", "1a", 0, 0, 0], ["Rh", "2c", "1/3", "2/3", 0], ["Zn", "3g", 0.5, 0, 0.5]], "relaxed_in": "r²SCAN", "starting_structure": "a calculated one from the Open Quantum Materials Database"}, "ground_state": {"method": "r²SCAN", "program": "our DFT code", "energy_above_hull_meV_per_atom": 40, "magnetic_order": "none"}, "notes_on_the_results": {"notes": ["The remaining notes are on the crystal's structure and ground state.", "The crystal lies 40 meV per atom above another structure of this formula, one from OQMD in space group Cmcm."]}, "run_times": {"this_property": ["Our DFT code, r²SCAN single point with Bader charges (6 atoms, 1,053 k-points): 22 s on 4 vCPUs (Intel Xeon)."]}}